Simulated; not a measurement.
{"material": "amorphous C₇₃H₁₄Si₁₃ at 2.051 g/cm³", "family": "covalent amorphous films", "design": {"base": "C", "second": "Si", "second_percent": 13, "third": "H", "third_percent": 14, "fourth": null, "fourth_percent": 0, "packing": 72}, "nominal_atomic_percent": {"C": 73.0, "H": 14.0, "Si": 13.0}, "method": "One cell of this glass, which learned potentials quenched from the melt and DFT then relaxed. One cell's values scatter about the glass's. Springs hindered gas molecules from forming while it was hot, and where there is Si they also hinder any O from bonding to C or H. The density is an input. So fast a quench leaves far more dangling bonds than a real film has, and the composition may really crystallise or unmix. VASP then calculated the cells in r²SCAN+rVV10 at one k-point, without spin. A cell counts as relaxed if no force is over 0.15 eV/Å. A learned potential proposes how the ions follow a strain or a field, and directions in which it slides are pinned. That can leave one cell's modulus a fifth too high. The moduli are Voigt's averages, an upper bound. Neighbours are counted within 0.4 Å of the sum of their covalent radii but not across four-membered rings, and their means are over the atoms other than hydrogen. The mean bond length averages each kind of bond's median, and leaves out bonds to hydrogen. The formation energy is from the elements' crystals and molecules, whose runs had their own cutoff and k-meshes, with no correction. The electrons' responses are plain r²SCAN's. The spectrum is of independent electrons on a finer mesh, with the empty bands raised by HSE06's shift. The index is at 633 nm, from ε∞ in a finite field, with that spectrum's dispersion. A defect's absorption can pull a cell's index below √ε∞.", "check_against_measurements": {"summary": "Against measurements on deposited films, at their measured densities, this method's mean error, and its root-mean-square error in a change, were: Young's modulus 15% high and 31% (9 cases, and 4 with no value); index 31% high and 76% (10 cases, and 7 with no value); dielectric constant κ 4% low and 23% (13 cases, and 1 with no value). Over amorphous materials of all sorts, they were 1% high and 2% for 50 bond lengths, and 1% high and 13% for 53 coordination numbers. The index did no better than predicting no change. No formation energy or thermal conductivity was compared.", "properties": {"Young's modulus": {"bar": "missed, with an error in a change of 31%, against a bar of 22% and 143% for predicting no change", "least_change_taken_as_resolved": "37%"}, "dielectric constant κ": {"bar": "missed, with an error in a change of 23%, against a bar of 15% and 40% for predicting no change", "least_change_taken_as_resolved": "27%"}, "mean bond length": {"bar": "missed, with an error in a change of 2.7% among films, against a bar of 2% and 22% for predicting no change", "least_change_taken_as_resolved": "4%"}, "mean coordination number": {"bar": "missed, with an error in a change of 13% (15% among films), against a bar of 10% and 69% for predicting no change", "least_change_taken_as_resolved": "17%"}}, "failed": {"refractive index": "an error in a change of 76%, against a bar of 3.5% and 18% for predicting no change"}}, "atoms_in_the_cell": {"C": 84, "H": 16, "Si": 15}, "density_g_per_cm3": 2.051, "youngs_modulus_gpa": 145.092, "mean_coordination": 3.313, "mean_bond_length_angstrom": 1.607, "formation_energy_ev_per_atom": 0.398, "pressure_gpa": 3.95, "bulk_modulus_gpa": 104.47, "shear_modulus_gpa": 57.189, "failures": [], "structure_from_the_learned_potential": {"cubic_cell_side_angstrom": 10.54, "positions_angstrom": {"C": [[7.79, 3.82, 3.793], [1.226, 3.937, 6.792], [4.117, 5.428, 3.005], [4.88, 10.485, 2.504], [0.959, 7.318, 3.314], [4.367, 5.194, 4.338], [2.844, 1.547, 7.49], [1.394, 6.699, 0.96], [3.284, 2.659, 8.282], [2.05, 9.773, 7.822], [7.432, 1.317, 7.699], [3.632, 2.413, 1.852], [1.407, 8.805, 8.662], [10.054, 5.296, 5.792], [2.15, 0.565, 8.276], [0.22, 1.703, 1.225], [9.671, 6.587, 6.432], [9.041, 8.496, 2.354], [10.285, 0.351, 6.235], [1.361, 3.331, 5.571], [2.804, 1.355, 6.054], [8.991, 3.976, 0.649], [0.158, 7.73, 5.757], [0.564, 2.648, 0.275], [8.559, 8.836, 4.793], [5.701, 7.69, 10.479], [10.493, 2.783, 2.234], [2.642, 6.695, 4.888], [6.794, 9.025, 3.247], [10.4, 8.14, 10.48], [0.902, 2.918, 3.358], [0.058, 7.818, 4.249], [5.862, 9.808, 9.533], [3.711, 5.566, 6.723], [1.454, 0.91, 9.459], [0.019, 6.078, 7.743], [5.53, 4.441, 4.679], [2.513, 9.478, 6.506], [7.325, 2.338, 5.584], [4.585, 4.511, 7.072], [4.473, 3.676, 8.349], [8.747, 4.774, 3.814], [5.423, 9.458, 3.201], [6.445, 3.03, 6.432], [9.071, 0.918, 5.698], [0.628, 7.365, 1.968], [2.206, 6.714, 3.591], [3.018, 6.146, 2.578], [3.09, 6.676, 7.53], [3.611, 5.809, 5.324], [3.555, 10.236, 4.38], [6.539, 2.425, 7.693], [8.238, 6.87, 6.725], [8.718, 4.292, 9.724], [5.322, 8.4, 9.38], [0.478, 3.651, 4.494], [0.727, 9.179, 9.829], [2.904, 10.504, 5.626], [8.985, 1.405, 4.298], [2.472, 3.021, 9.335], [4.591, 9.203, 4.402], [9.409, 8.401, 3.742], [2.676, 6.209, 1.183], [0.3, 0.363, 1.01], [2.055, 2.201, 3.702], [9.968, 4.584, 4.612], [0.318, 4.951, 6.85], [6.379, 4.185, 3.604], [10.09, 8.075, 1.445], [7.985, 2.532, 4.412], [3.071, 1.648, 2.832], [5.57, 4.07, 6.084], [2.283, 2.309, 5.144], [10.488, 3.781, 1.029], [1.398, 2.279, 9.792], [7.664, 8.924, 2.141], [0.661, 6.764, 10.254], [3.566, 5.775, 0.139], [4.295, 3.232, 1.13], [0.785, 10.509, 10.283], [3.746, 0.462, 3.219], [7.208, 8.93, 4.617], [7.98, 1.336, 6.38], [5.833, 3.07, 8.782]], "H": [[0.585, 0.475, 5.564], [0.486, 4.714, 1.148], [8.434, 5.792, 3.6], [8.456, 3.067, 0.94], [5.726, 2.447, 9.67], [9.98, 1.654, 3.977], [4.207, 8.176, 4.439], [5.127, 10.524, 9.913], [10.495, 0.724, 7.233], [5.315, 0.444, 1.652], [8.602, 4.771, 1.289], [1.852, 3.758, 7.624], [9.495, 2.781, 2.64], [0.024, 10.179, 1.752], [8.607, 0.64, 3.604], [9.049, 3.466, 9.082]], "Si": [[8.669, 7.878, 9.807], [9.682, 5.859, 9.379], [4.874, 7.586, 7.673], [9.654, 9.162, 6.263], [2.016, 7.715, 6.193], [6.661, 10.239, 7.918], [5.397, 4.575, 2.051], [6.886, 4.652, 9.232], [6.98, 8.898, 0.404], [1.542, 6.932, 8.595], [5.799, 9.122, 5.922], [3.631, 4.164, 10.033], [5.434, 5.921, 0.189], [8.145, 8.46, 7.71], [6.783, 6.094, 7.384]]}}, "structure_relaxed_by_dft": {"cubic_cell_side_angstrom": 10.54, "positions_angstrom": {"C": [[7.79, 3.843, 3.811], [1.256, 3.965, 6.812], [4.153, 5.421, 3.012], [4.858, 10.474, 2.479], [1.017, 7.349, 3.331], [4.373, 5.163, 4.352], [2.832, 1.562, 7.495], [1.442, 6.727, 0.966], [3.294, 2.648, 8.297], [2.026, 9.795, 7.82], [7.457, 1.308, 7.693], [3.63, 2.426, 1.846], [1.392, 8.825, 8.658], [10.026, 5.271, 5.839], [2.11, 0.59, 8.277], [0.156, 1.732, 1.215], [9.69, 6.585, 6.456], [9.052, 8.465, 2.369], [10.3, 0.307, 6.083], [1.398, 3.37, 5.577], [2.814, 1.362, 6.048], [8.977, 4.015, 0.673], [0.169, 7.693, 5.776], [0.525, 2.68, 0.275], [8.542, 8.732, 4.818], [5.695, 7.701, 10.521], [10.473, 2.812, 2.241], [2.685, 6.695, 4.912], [6.801, 9.038, 3.262], [10.415, 8.133, 10.494], [0.9, 2.91, 3.364], [0.082, 7.801, 4.263], [5.865, 9.82, 9.548], [3.748, 5.552, 6.752], [1.408, 0.931, 9.46], [0.012, 6.094, 7.759], [5.507, 4.378, 4.702], [2.521, 9.485, 6.515], [7.316, 2.323, 5.578], [4.589, 4.486, 7.103], [4.5, 3.653, 8.375], [8.746, 4.795, 3.849], [5.423, 9.473, 3.2], [6.451, 3.011, 6.432], [9.072, 0.926, 5.637], [0.671, 7.377, 1.983], [2.259, 6.732, 3.605], [3.062, 6.156, 2.589], [3.127, 6.693, 7.557], [3.642, 5.799, 5.344], [3.517, 10.228, 4.354], [6.569, 2.409, 7.71], [8.243, 6.914, 6.683], [8.715, 4.308, 9.737], [5.315, 8.409, 9.405], [0.49, 3.661, 4.51], [0.698, 9.189, 9.828], [2.887, 10.512, 5.627], [8.896, 1.357, 4.218], [2.459, 3.024, 9.341], [4.58, 9.202, 4.395], [9.405, 8.334, 3.764], [2.719, 6.239, 1.189], [0.221, 0.386, 0.996], [2.049, 2.2, 3.695], [9.976, 4.586, 4.633], [0.291, 4.919, 6.902], [6.366, 4.104, 3.614], [10.113, 8.068, 1.466], [7.936, 2.52, 4.375], [3.073, 1.66, 2.816], [5.559, 4.026, 6.093], [2.309, 2.334, 5.149], [10.476, 3.822, 1.044], [1.374, 2.3, 9.799], [7.688, 8.944, 2.154], [0.691, 6.78, 10.26], [3.614, 5.76, 0.151], [4.334, 3.22, 1.109], [0.725, 10.526, 10.273], [3.71, 0.435, 3.189], [7.193, 8.912, 4.63], [8.004, 1.332, 6.36], [5.856, 3.045, 8.796]], "H": [[0.556, 0.387, 5.346], [0.485, 4.752, 1.17], [8.448, 5.823, 3.636], [8.438, 3.105, 0.98], [5.779, 2.424, 9.696], [9.863, 1.536, 3.783], [4.209, 8.164, 4.399], [5.134, 10.539, 9.941], [0.071, 0.693, 7.053], [5.289, 0.443, 1.626], [8.585, 4.83, 1.293], [1.935, 3.843, 7.613], [9.486, 2.833, 2.671], [10.485, 10.198, 1.74], [8.419, 0.559, 3.624], [9.06, 3.473, 9.103]], "Si": [[8.663, 7.885, 9.814], [9.694, 5.872, 9.416], [4.894, 7.618, 7.684], [9.669, 9.128, 6.252], [2.025, 7.717, 6.212], [6.636, 10.239, 7.896], [5.42, 4.524, 2.051], [6.896, 4.648, 9.237], [6.98, 8.913, 0.428], [1.548, 6.95, 8.591], [5.762, 9.171, 5.922], [3.64, 4.137, 10.048], [5.484, 5.918, 0.208], [8.158, 8.495, 7.743], [6.813, 6.148, 7.417]]}}, "run_times": ["melt and quenches on learned NEPs in LAMMPS, and an anneal on PET-MAD-S 1.6, 6 runs (112 to 115 atoms): 4,520 to 7,165 s each on 4 vCPUs (AMD EPYC).", "r²SCAN+rVV10 relaxation in VASP, 5 runs (114 to 115 atoms): 371 to 737 s each on 16 vCPUs (AMD EPYC, Intel Xeon).", "a step, with no result, 3 runs: 80 to 4,694 s each on 16 vCPUs (AMD EPYC, Intel Xeon).", "r²SCAN+rVV10 elastic constants in VASP, 5 runs (114 to 115 atoms): 638 to 1,187 s each on 16 vCPUs (AMD EPYC, Intel Xeon).", "HSE06 levels in VASP, 3 runs (114 atoms): 92 to 148 s each on 16 vCPUs (AMD EPYC).", "r²SCAN optical spectrum in VASP, 3 runs (114 atoms): 269 to 451 s each on 16 vCPUs (AMD EPYC, Intel Xeon)."]}